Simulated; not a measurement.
{"formula": "C14H10Ag2N2O9", "space_group": "C2/c", "property": "electric field gradients and quadrupole couplings", "method": {"name": "r²SCAN+rVV10", "program": "dft", "known_error": "In our tests on 74 crystals, 83 quadrupole couplings of various elements lay typically 10% from the measured ones, and within 25% four times in five, though small ones can be far off."}, "notes": ["The gradients are for atoms at rest. Vzz is the tensor's principal value of largest size. A coupling is the size of eQVzz/h, for the isotope's tabulated quadrupole moment Q (Stone, IAEA, INDC(NDS)-0833, 2021). A site's number counts its element's sites in the structure's order.", "Our tests had no ²H, and no ¹⁴N in a molecule. Where water or a CH₃, NH₃ or NH₄ group turns, a measured coupling is an average, and can be far smaller.", "The remaining notes are on the crystal's structure and ground state.", "r²SCAN+rVV10 puts Cu's and Ag's filled d levels too high, so such a compound's gap is typically 0.6 to 1.1 eV too narrow, and can close."], "caution": "The crystal's structure or ground state is in some doubt; see the notes after the results.", "structure": {"cell": {"a": 19.416, "b": 6.661, "c": 11.864, "beta": 104.99}, "sites": [["Ag", "4a", 0, 0, 0], ["Ag", "4e", 0, 0.1268, 0.25], ["C", "8f", 0.0724, 0.3867, 0.4892], ["C", "8f", 0.1098, 0.4248, 0.0398], ["C", "8f", 0.1131, 0.3694, 0.1546], ["C", "8f", 0.1425, 0.1864, 0.1978], ["C", "8f", 0.1394, 0.3007, 0.97], ["C", "8f", 0.1696, 0.0633, 0.125], ["C", "8f", 0.17, 0.1186, 0.0124], ["O", "4e", 0, 0.792, 0.25], ["O", "8f", 0.0494, 0.2759, 0.5594], ["O", "8f", 0.0649, 0.3518, 0.3833], ["O", "8f", 0.1969, 0.1809, 0.7673], ["O", "8f", 0.2236, 0.2375, 0.604], ["N", "8f", 0.199, 0.1318, 0.6686], ["H", "8f", -0.0152, 0.2891, 0.8071], ["H", "8f", 0.0926, 0.4676, 0.2107], ["H", "8f", 0.1463, 0.1424, 0.2869], ["H", "8f", 0.1381, 0.3468, 0.8823], ["H", "8f", 0.194, 0.0214, 0.9601]], "relaxed_in": "r²SCAN+rVV10", "starting_structure": "a measured one from the Crystallography Open Database"}, "values": {"sites": {"Ag1": {"Vzz_1e21_V_per_m2": -19.1, "asymmetry": 0.19}, "Ag2": {"Vzz_1e21_V_per_m2": 14.4, "asymmetry": 0.25}, "C1": {"Vzz_1e21_V_per_m2": 3.59, "asymmetry": 0.46}, "C2": {"Vzz_1e21_V_per_m2": 2.76, "asymmetry": 0.5}, "C3": {"Vzz_1e21_V_per_m2": 3.43, "asymmetry": 0.11}, "C4": {"Vzz_1e21_V_per_m2": 3.32, "asymmetry": 0.24}, "C5": {"Vzz_1e21_V_per_m2": 3.61, "asymmetry": 0.16}, "C6": {"Vzz_1e21_V_per_m2": -3.19, "asymmetry": 0.5}, "C7": {"Vzz_1e21_V_per_m2": 3.43, "asymmetry": 0.26}, "O1": {"Vzz_1e21_V_per_m2": -16.1, "asymmetry": 0.57, "isotope": "17O", "quadrupole_coupling_size_MHz": 9.99, "highest_NQR_line_MHz": 2.84}, "O2": {"Vzz_1e21_V_per_m2": 10.6, "asymmetry": 0.79, "isotope": "17O", "quadrupole_coupling_size_MHz": 6.58, "highest_NQR_line_MHz": 1.8}, "O3": {"Vzz_1e21_V_per_m2": -12.6, "asymmetry": 0.58, "isotope": "17O", "quadrupole_coupling_size_MHz": 7.79, "highest_NQR_line_MHz": 2.21}, "O4": {"Vzz_1e21_V_per_m2": -22.2, "asymmetry": 0.65, "isotope": "17O", "quadrupole_coupling_size_MHz": 13.7, "highest_NQR_line_MHz": 3.85}, "O5": {"Vzz_1e21_V_per_m2": -22.6, "asymmetry": 0.61, "isotope": "17O", "quadrupole_coupling_size_MHz": 14.0, "highest_NQR_line_MHz": 3.95}, "N": {"Vzz_1e21_V_per_m2": -2.39, "asymmetry": 0.07, "Vzz_axis": "at 61° to its shortest bond (to O)", "isotope": "14N", "quadrupole_coupling_size_MHz": 1.18, "highest_NQR_line_MHz": 0.907}, "H1": {"Vzz_1e21_V_per_m2": 3.86, "asymmetry": 0.13, "isotope": "2H", "quadrupole_coupling_size_MHz": 0.267, "highest_NQR_line_MHz": 0.208}, "H2": {"Vzz_1e21_V_per_m2": 2.89, "asymmetry": 0.03, "isotope": "2H", "quadrupole_coupling_size_MHz": 0.2, "highest_NQR_line_MHz": 0.152}, "H3": {"Vzz_1e21_V_per_m2": 2.89, "asymmetry": 0.03, "isotope": "2H", "quadrupole_coupling_size_MHz": 0.199, "highest_NQR_line_MHz": 0.151}, "H4": {"Vzz_1e21_V_per_m2": 2.89, "asymmetry": 0.04, "isotope": "2H", "quadrupole_coupling_size_MHz": 0.2, "highest_NQR_line_MHz": 0.152}, "H5": {"Vzz_1e21_V_per_m2": 2.83, "asymmetry": 0.02, "isotope": "2H", "quadrupole_coupling_size_MHz": 0.195, "highest_NQR_line_MHz": 0.148}}}, "ground_state": {"method": "r²SCAN+rVV10", "program": "dft", "energy_above_hull_meV_per_atom": 392, "magnetic_order": "none"}, "notes_on_the_results": {"notes": ["Among the atoms of N, Vzz lies along 2 different directions.", "By Löwdin's projections, N's p orbital along the axis of Vzz holds 1.13 electrons, and the two across it 1.06 each on average. These counts move charge from anions to cations, so they compare only between sites with like neighbours, and to about 0.03 electron. In our tests an imbalance of under 0.2 electron followed the gradient poorly.", "The remaining notes are on the crystal's structure and ground state.", "Its volume ends 8% smaller and its cell's a ends 8% shorter than in the measured structure from which it began. The calculation leaves out thermal and zero-point expansion."]}, "run_times": {"this_property": ["r²SCAN+rVV10 single point with electric field gradients (74 atoms, 72 k-points): 42 s on 16 vCPUs (AMD EPYC).", "r²SCAN+rVV10 single point (74 atoms, 72 k-points): 52 s on 16 vCPUs (AMD EPYC).", "Together these used 25 vCPU-minutes."]}}